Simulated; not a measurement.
{"formula": "AlSnAsO6", "space_group": "P-31c", "property": "Bader charges", "method": {"name": "r²SCAN, with Bader's analysis of the density", "program": "our DFT code", "known_error": "In our tests on over 100 crystals, our DFT code's and VASP's mean charges of an element differed by 0.01 e in the median, and by about 0.3 e at most, in perchlorates, where our DFT code's match a calculation with all the electrons."}, "notes": ["A Bader charge is not an oxidation state: in a salt it's usually smaller, and in an alloy it also counts how the atoms share the space.", "Our own script averages the atoms' charges, and gives any maximum of the density on a bond between two like atoms of a non-metal or metalloid to those atoms.", "The values leave out spin–orbit coupling.", "The remaining notes are on the crystal's structure and ground state.", "The gap in r²SCAN is typically 20 to 30% too narrow, by our tests."], "values": {"mean_charges_e": {"Al": 2.59, "Sn": 2.66, "As": 2.93, "O": -1.36}, "mean_basin_volumes_Å3": {"Al": 3.1, "Sn": 10.0, "As": 5.7, "O": 11.6}}, "structure": {"cell": {"a": 4.817, "c": 8.808}, "sites": [["Al", "2c", "1/3", "2/3", 0.25], ["Sn", "2b", 0, 0, 0], ["As", "2d", "2/3", "1/3", 0.25], ["O", "12i", 0.0083, 0.3596, 0.6356]], "relaxed_in": "r²SCAN", "starting_structure": "a calculated one from the Alexandria database"}, "ground_state": {"method": "r²SCAN", "program": "our DFT code", "energy_above_hull_meV_per_atom": 11, "magnetic_order": "none"}, "run_times": {"this_property": ["Our DFT code, r²SCAN single point with Bader charges (18 atoms, 320 k-points): 25 s on 4 vCPUs (AMD EPYC)."]}}